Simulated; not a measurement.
{"series": "Guests put into the same voids of amorphous MoN", "what_changes": "the guest", "about": "These values are gathered from the members' own records, and the series may have further members that aren't given here. A pair of members is compared in the methods that have both. The methods disagree on it if two put it in opposite orders, each by more than any stated margin, and it's otherwise too close to tell if one is within that margin. Signs are counted likewise. A percentage is null where the mean size is within the margin. Agreement between methods doesn't show that they're right.", "quantities": [{"quantity": "the mean solution energy of an extra atom that was put into a void, against its element, in eV", "methods_and_checks": ["Plane-wave PAW DFT, on paths that a learned potential proposed, in cells of 100 to 120 atoms that learned potentials quenched. The other methods are single points on them, and PBEsol's and RPBE's are scaled to their own volumes. This missed its check. It rests on three loose measurements of Cu's activation energy, with a mark of 25% on average. The last probably includes the energy of solution, and our mean top over the element is 58% under it. We found no value that we could use for amorphous Ta–N, Ta–Si–N, Ti–Si–N, W–N or a carbide. In 32 scored cases in metallic glasses the same barrier was on average 53% off, and too low in all. So these single hops' barriers and rates shouldn't be taken for those of long-range diffusion. No solution energy was checked. Sites differ, so in nitrides and carbides a case's mean solution energy has a standard error of about 0.24 eV (34% of its typical size), and its mean barrier one of 0.23 eV (18%). In other hosts those are 0.16 eV (26%) and 0.18 eV (16%)."], "members": [{"member": "Li", "note": "Its record has doubts on 1 of 6 places.", "r²SCAN": -0.93, "PBEsol": -1.01, "RPBE": -0.73}, {"member": "Be", "note": "Its record has doubts on 1 of 6 places.", "r²SCAN": -0.66, "PBEsol": -0.73, "RPBE": -0.45}, {"member": "B"}, {"member": "Na", "note": "In 1 of 6 places it took a host atom's site. Its record has doubts on 1 of 6 places.", "RPBE": 0.45}, {"member": "Mg"}, {"member": "Al"}, {"member": "Si", "note": "In 1 of 6 places it took a host atom's site. Its record has doubts on 1 of 6 places.", "RPBE": 0.01}, {"member": "P"}, {"member": "K", "note": "In 1 of 6 places it took a host atom's site. Its record has doubts on 3 of 6 places.", "r²SCAN": 2.12, "PBEsol": 1.98, "RPBE": 2.55}, {"member": "Ti", "PBEsol": -2.41, "RPBE": -1.74}, {"member": "V"}, {"member": "Cr"}, {"member": "Mn"}, {"member": "Fe"}, {"member": "Co"}, {"member": "Ni"}, {"member": "Cu", "note": "Its record has doubts on 1 of 6 places.", "PBEsol": 0.52, "RPBE": 0.9}, {"member": "Zn", "note": "Its record has doubts on 1 of 6 places.", "PBEsol": 0.41, "RPBE": 0.83}, {"member": "Ga", "note": "In 1 of 6 places it took a host atom's site.", "PBEsol": 0.22, "RPBE": 0.74}, {"member": "Ge"}, {"member": "Y", "note": "In 1 of 6 places it took a host atom's site. Its record has doubts on 2 of 6 places.", "r²SCAN": -2.6, "PBEsol": -2.76, "RPBE": -1.96}, {"member": "Zr", "note": "In 1 of 6 places it took a host atom's site. Its record has doubts on 3 of 6 places.", "r²SCAN": -2.61, "PBEsol": -2.73, "RPBE": -2.01}, {"member": "Nb"}, {"member": "Mo"}, {"member": "Ru"}, {"member": "Rh", "note": "In 1 of 6 places it took a host atom's site. Its record has doubts on 2 of 6 places.", "PBEsol": 0.28, "RPBE": 0.69}, {"member": "Pd", "note": "Its record has doubts on 2 of 6 places.", "RPBE": 1.04}, {"member": "Ag", "note": "Its record has doubts on 1 of 6 places.", "r²SCAN": 1.49, "PBEsol": 1.16, "RPBE": 1.73}, {"member": "In", "note": "In 1 of 6 places it took a host atom's site. Its record has doubts on 3 of 6 places.", "r²SCAN": 1.29, "PBEsol": 0.97}, {"member": "Sn"}, {"member": "Sb", "note": "In 1 of 6 places it took a host atom's site. Its record has doubts on 3 of 6 places.", "r²SCAN": 1.94, "PBEsol": 1.32, "RPBE": 2.02}, {"member": "La"}, {"member": "Hf"}, {"member": "Ta"}, {"member": "W"}, {"member": "Re", "note": "Its record has doubts on 1 of 6 places.", "r²SCAN": 1.07, "PBEsol": 0.72, "RPBE": 1.22}, {"member": "Ir", "note": "In 1 of 6 places it took a host atom's site.", "PBEsol": 0.84, "RPBE": 1.24}, {"member": "Pt"}, {"member": "Au", "PBEsol": 1.22, "RPBE": 1.7}, {"member": "Bi", "note": "In 1 of 6 places it took a host atom's site. Its record has doubts on 1 of 6 places.", "r²SCAN": 1.93, "PBEsol": 1.36, "RPBE": 2.2}]}, {"quantity": "the mean barrier of the lowest single hop that was found from where it came to rest, in eV", "methods_and_checks": ["Plane-wave PAW DFT, on paths that a learned potential proposed, in cells of 100 to 120 atoms that learned potentials quenched. The other methods are single points on them, and PBEsol's and RPBE's are scaled to their own volumes. This missed its check. It rests on three loose measurements of Cu's activation energy, with a mark of 25% on average. The last probably includes the energy of solution, and our mean top over the element is 58% under it. We found no value that we could use for amorphous Ta–N, Ta–Si–N, Ti–Si–N, W–N or a carbide. In 32 scored cases in metallic glasses the same barrier was on average 53% off, and too low in all. So these single hops' barriers and rates shouldn't be taken for those of long-range diffusion. No solution energy was checked. Sites differ, so in nitrides and carbides a case's mean solution energy has a standard error of about 0.24 eV (34% of its typical size), and its mean barrier one of 0.23 eV (18%). In other hosts those are 0.16 eV (26%) and 0.18 eV (16%)."], "members": [{"member": "Li", "note": "Its record has doubts on 1 of 6 places.", "r²SCAN": 1.02, "PBEsol": 1.02, "RPBE": 0.88}, {"member": "Be", "note": "Its record has doubts on 1 of 6 places.", "r²SCAN": 0.78, "PBEsol": 0.74, "RPBE": 0.74}, {"member": "B", "note": "5 of 6 places gave a value. Its record has doubts on 1 of 6 places.", "r²SCAN": 1.17, "PBEsol": 1.04, "RPBE": 1.02}, {"member": "Na", "note": "In 1 of 6 places it took a host atom's site. Its record has doubts on 1 of 6 places.", "r²SCAN": 1.19, "PBEsol": 1.12}, {"member": "Mg", "note": "In 1 of 6 places it took a host atom's site. Its record has doubts on 1 of 6 places.", "PBEsol": 1.58, "RPBE": 1.38}, {"member": "Al", "note": "In 2 of 6 places it took a host atom's site. Its record has doubts on 1 of 6 places.", "r²SCAN": 1.59, "PBEsol": 1.67, "RPBE": 1.54}, {"member": "Si", "note": "In 1 of 6 places it took a host atom's site. Its record has doubts on 1 of 6 places.", "r²SCAN": 1.71, "PBEsol": 1.48, "RPBE": 1.54}, {"member": "P", "note": "In 3 of 6 places it took a host atom's site.", "r²SCAN": 1.69, "PBEsol": 1.66, "RPBE": 1.51}, {"member": "K", "note": "In 1 of 6 places it took a host atom's site. Its record has doubts on 3 of 6 places.", "r²SCAN": 1.71, "PBEsol": 1.61, "RPBE": 1.45}, {"member": "Ti", "r²SCAN": 1.45, "PBEsol": 1.46, "RPBE": 1.33}, {"member": "V", "note": "In 1 of 6 places it took a host atom's site.", "r²SCAN": 1.22, "PBEsol": 1.27, "RPBE": 1.11}, {"member": "Cr"}, {"member": "Mn"}, {"member": "Fe"}, {"member": "Co"}, {"member": "Ni"}, {"member": "Cu", "note": "Its record has doubts on 1 of 6 places.", "r²SCAN": 1.0, "PBEsol": 0.96, "RPBE": 0.83}, {"member": "Zn", "note": "Its record has doubts on 1 of 6 places.", "r²SCAN": 0.99, "PBEsol": 0.97, "RPBE": 0.86}, {"member": "Ga", "note": "In 1 of 6 places it took a host atom's site.", "r²SCAN": 1.47, "PBEsol": 1.41, "RPBE": 1.3}, {"member": "Ge", "note": "Its record has doubts on 2 of 6 places.", "PBEsol": 1.5, "RPBE": 1.37}, {"member": "Y", "note": "In 1 of 6 places it took a host atom's site. Its record has doubts on 2 of 6 places.", "r²SCAN": 1.9, "RPBE": 1.69}, {"member": "Zr", "note": "In 1 of 6 places it took a host atom's site. Its record has doubts on 3 of 6 places.", "r²SCAN": 1.82, "RPBE": 1.65}, {"member": "Nb", "note": "Its record has doubts on 1 of 6 places.", "r²SCAN": 1.48, "PBEsol": 1.67, "RPBE": 1.42}, {"member": "Mo", "note": "In 1 of 6 places it took a host atom's site. Its record has doubts on 2 of 6 places.", "PBEsol": 1.22}, {"member": "Ru", "note": "In 1 of 6 places it took a host atom's site. Its record has doubts on 1 of 6 places.", "r²SCAN": 1.43, "PBEsol": 1.38}, {"member": "Rh", "note": "In 1 of 6 places it took a host atom's site. Its record has doubts on 2 of 6 places.", "r²SCAN": 1.13}, {"member": "Pd", "note": "Its record has doubts on 2 of 6 places.", "r²SCAN": 1.35, "PBEsol": 1.39, "RPBE": 1.19}, {"member": "Ag", "note": "Its record has doubts on 1 of 6 places.", "r²SCAN": 1.65, "PBEsol": 1.7, "RPBE": 1.41}, {"member": "In", "note": "In 1 of 6 places it took a host atom's site. Its record has doubts on 3 of 6 places.", "r²SCAN": 1.96, "RPBE": 1.82}, {"member": "Sn", "note": "Its record has doubts on 2 of 6 places.", "r²SCAN": 2.02, "PBEsol": 2.03, "RPBE": 1.75}, {"member": "Sb", "note": "In 1 of 6 places it took a host atom's site. Its record has doubts on 3 of 6 places.", "PBEsol": 2.1, "RPBE": 1.97}, {"member": "La", "note": "In 1 of 6 places it took a host atom's site. Its record has doubts on 2 of 6 places.", "r²SCAN": 2.63, "PBEsol": 2.6, "RPBE": 2.44}, {"member": "Hf", "note": "In 3 of 6 places it took a host atom's site.", "r²SCAN": 1.78, "PBEsol": 1.62, "RPBE": 1.52}, {"member": "Ta", "note": "In 2 of 6 places it took a host atom's site. Its record has doubts on 2 of 6 places.", "r²SCAN": 1.85, "PBEsol": 1.9, "RPBE": 1.72}, {"member": "W", "note": "Its record has doubts on 1 of 6 places.", "r²SCAN": 1.23, "PBEsol": 1.27, "RPBE": 1.07}, {"member": "Re", "note": "Its record has doubts on 1 of 6 places.", "r²SCAN": 1.17, "PBEsol": 1.07, "RPBE": 1.08}, {"member": "Ir", "note": "In 1 of 6 places it took a host atom's site.", "r²SCAN": 1.45, "PBEsol": 1.42, "RPBE": 1.33}, {"member": "Pt", "note": "In 1 of 6 places it took a host atom's site. Its record has doubts on 1 of 6 places.", "r²SCAN": 1.44, "PBEsol": 1.46, "RPBE": 1.33}, {"member": "Au", "RPBE": 1.75}, {"member": "Bi", "note": "In 1 of 6 places it took a host atom's site. Its record has doubts on 1 of 6 places.", "r²SCAN": 2.21, "PBEsol": 2.1, "RPBE": 1.9}]}, {"quantity": "the mean energy at that hop's top, against the guest's element, in eV", "methods_and_checks": ["Plane-wave PAW DFT, on paths that a learned potential proposed, in cells of 100 to 120 atoms that learned potentials quenched. The other methods are single points on them, and PBEsol's and RPBE's are scaled to their own volumes. This missed its check. It rests on three loose measurements of Cu's activation energy, with a mark of 25% on average. The last probably includes the energy of solution, and our mean top over the element is 58% under it. We found no value that we could use for amorphous Ta–N, Ta–Si–N, Ti–Si–N, W–N or a carbide. In 32 scored cases in metallic glasses the same barrier was on average 53% off, and too low in all. So these single hops' barriers and rates shouldn't be taken for those of long-range diffusion. No solution energy was checked. Sites differ, so in nitrides and carbides a case's mean solution energy has a standard error of about 0.24 eV (34% of its typical size), and its mean barrier one of 0.23 eV (18%). In other hosts those are 0.16 eV (26%) and 0.18 eV (16%)."]}]}